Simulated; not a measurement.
{"formula": "Ti2RhIr5", "space_group": "Pbam", "property": "plasma frequency and Fermi velocity", "method": {"name": "r²SCAN", "program": "The DFT code and BoltzTraP2 26.3.1", "known_error": "In our tests on 28 metals, its plasma frequencies missed the measured ones by 13% in the median and were mostly too high, most of all in the magnets Fe and FeSn, at 1.7 and 2.6 times the measured."}, "notes": ["BoltzTraP2 interpolated the bands from 15598 irreducible k-points. The sums over the Fermi surface are at 300 K, without spin–orbit coupling. The plasma frequency is Drude's, unscreened. All electrons are taken to have one mean free path λ, which isn't calculated. Correlations that make electrons heavier are left out."], "structure": {"cell": {"a": 5.439, "b": 10.879, "c": 3.846}, "sites": [["Ti", "4g", 0.2497, 0.125, 0], ["Rh", "2b", 0, 0, 0.5], ["Ir", "2d", 0, 0.5, 0.5], ["Ir", "4g", 0.2498, 0.3747, 0], ["Ir", "4h", 0.0017, 0.7493, 0.5]], "relaxed_in": "r²SCAN", "starting_structure": "a calculated one from the Alexandria database"}, "values": {"plasma_frequency_eV": 5.4, "rms_fermi_velocity_1e5_m_per_s": 4.73, "resistivity_times_mean_free_path_1e-16_ohm_m2": 8.75, "lowest_plasma_frequency_eV": 5.18, "highest_plasma_frequency_eV": 5.75, "resistivity_times_mean_free_path_along_best_axis_1e-16_ohm_m2": 7.91, "resistivity_times_mean_free_path_along_worst_axis_1e-16_ohm_m2": 9.49}, "ground_state": {"method": "r²SCAN", "program": "dft", "energy_above_hull_meV_per_atom": 0, "magnetic_order": "none"}, "notes_on_the_results": {"notes": ["The plasma frequency is 5.75 eV along c, 5.27 along a and 5.18 along b, with a root mean square of 5.40. On their own k-mesh, these sums have 0.71 states per eV and atom at the Fermi level.", "The resistivity times λ is 7.91 × 10⁻¹⁶ Ω m² along c, 9.01 along a and 9.49 along b, with a harmonic mean of 8.75."]}, "run_times": {"this_property": ["r²SCAN single point with band energies, 49 runs (16 atoms, 210 k-points): from 13 s (bands at 70 k-points) to 55 s (bands at 679 k-points) on 16 vCPUs, summing to 32 min.", "BoltzTraP2, band interpolation and Boltzmann transport, 5 runs (16 atoms, 18 bands): from 3 s (70 irreducible k-points) to 55 s (2,736 irreducible k-points) on 4 vCPUs (AMD EPYC), summing to 80 s.", "BoltzTraP2, band interpolation and Boltzmann transport, 2 runs (16 atoms, 18 bands): 3.7 min (7,497 irreducible k-points) and 17 min (15,598 irreducible k-points) on 32 vCPUs (AMD EPYC).", "Together these used 19 vCPU-hours."]}}